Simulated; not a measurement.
{"formula": "Sr2Pd3O8", "space_group": "R-3m", "property": "large polarons", "method": {"name": "r²SCAN, by Fröhlich's model and Feynman's solution of it, from the band masses, the Born charges and the vibrations at Γ", "program": "dft", "known_error": "In our tests on six simple semiconductors and halides, the electrons' coupling lay within 20% of the value that follows from measurements in five (listed by Devreese, arXiv:cond-mat/0004497) and was half of it in CuCl (whose measured phonon we took from memory), and holes, edges of d or f bands and compounds of Pb, Bi or Po weren't tested."}, "notes": ["Masses are in electron masses, at the polar phonons' energy from each band edge, and α is the Fröhlich coupling. The model leaves out short-range forces, which can trap a carrier whatever its α.", "Here k is in the reciprocal vectors of the cell that is given."], "caution": "Some of these results are doubtful; see the notes after them.", "values": {"electron_frohlich_coupling": 1.71, "electron_polaron_binding_meV": 100, "electron_polaron_mass_m_e": 2.9, "hole_frohlich_coupling": 1.85, "hole_polaron_binding_meV": 109, "hole_polaron_mass_m_e": 3.9, "mean_longitudinal_polar_phonon_meV": 56}, "structure": {"cell": {"a": 6.221, "c": 16.266}, "sites": [["Sr", "6c", 0, 0, 0.3543], ["Pd", "9d", 0.5, 0, 0.5], ["O", "6c", 0, 0, 0.1065], ["O", "18h", 0.1481, 0.8519, 0.2323]], "relaxed_in": "r²SCAN", "starting_structure": "a calculated one, made by putting other elements into a structure from the Materials Project or the Crystallography Open Database and relaxing it with the learned potential PET-OMat"}, "ground_state": {"method": "r²SCAN", "program": "dft", "energy_above_hull_meV_per_atom": 20, "magnetic_order": "none"}, "notes_on_the_results": {"notes": ["ε∞ is 6.13 and ε₀ is 10.7, and 1/ε∞ − 1/ε₀, as a mean over directions, is 0.0733. The longitudinal polar modes that screen most lie between 26 and 80 meV. One mean stands for them only roughly.", "Electrons, at a point near k = (0, 0.37, 0.07): the conductivity mass is 1.9, and α uses ⟨√m⟩² = 2.2. Summed over the polar modes, α is 1.71, and with a mean phonon of 57 meV the length √(ħ/2mω) is 5.5 Å. That is only a few atomic spacings, so the model's values are rough. The polaron is bound by 99.7 meV, and its mass is 2.9. With the band's anisotropy, the coupling is taken to add to the polaron's mass as α = 2.15 would in a round band. By direction and band, the masses run from about 1.0 to 8.1 or more, so one mass stands for them only roughly.", "Holes, at Γ: the conductivity mass is 2.5, and α uses ⟨√m⟩² = 2.7. Summed over the polar modes, α is 1.85, and with a mean phonon of 57 meV the length √(ħ/2mω) is 4.9 Å. The polaron is bound by 109 meV, and its mass is 3.9. With the band's anisotropy, the coupling is taken to add to the polaron's mass as α = 2.20 would in a round band. So heavy a carrier, with so short a length, may really be a small polaron, which this model doesn't describe.", "With so narrow a calculated gap, ε∞ and a light band's mass can be far off, and the polarons' values with them.", "The remaining notes are on the crystal's structure and ground state.", "The crystal lies 20 meV per atom above another structure of this formula, one from Alexandria in space group C2/m.", "In our tests on compounds of Rh, Ir, Pd, Pt or Au with oxygen or a halogen, so narrow a gap in r²SCAN was typically 45 to 65% narrower than HSE06's, which may itself be too wide."]}, "run_times": {"this_property": ["r²SCAN DFPT Γ-point phonons, permittivity and Born charges with their ground state (13 atoms, 5×5×5 k-mesh, further k-points of its own for the field's response): 45 s on 16 vCPUs (AMD EPYC).", "r²SCAN single point with band energies (13 atoms, 5×5×5 k-mesh, bands at 197 k-points): 8 s on 16 vCPUs (AMD EPYC).", "r²SCAN single point with band energies, 2 runs (13 atoms, 5×5×5 k-mesh): 8 s (bands at 1 k-point) and 15 s (bands at 56 k-points) on 4 vCPUs (AMD EPYC).", "Together these used 16 vCPU-minutes."]}}